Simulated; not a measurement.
{"formula": "FeSnF6·6H2O", "space_group": "R-3", "property": "band gap", "method": {"name": "HSE06, without phonons or spin–orbit coupling, but for the values that name the coupling", "program": "dft", "known_error": "In our tests on 44 magnetic insulators of 3d metals, HSE06 missed the measured gap, mostly an edge of absorption, by 0.7 eV on average, and was usually too wide."}, "notes": ["The least direct gap is taken within one spin.", "Excitations within a partly filled d shell can absorb light far below this gap.", "That is with the moments along c, and is only an estimate, since a magnet's band edges may be other states in the two methods.", "Coordinates of k are in the reciprocal axes of the conventional cell.", "The remaining notes are on the crystal's structure and ground state.", "r²SCAN+U+rVV10 can choose the wrong magnetic order, or give one to a crystal that really has none."], "caution": "The crystal's structure or ground state is in some doubt; see the notes after the results.", "values": {"band_gap_eV": 2.59, "gap_type": "between opposite spins", "valence_top_at": "zone-boundary point k = (0.5, 0, 0.5)", "conduction_bottom_at": "Γ", "least_direct_gap_eV": 2.62, "least_direct_gap_at": "Γ", "band_gap_with_spin_orbit_eV": 2.59, "sizes_of_the_largest_moments_within_atomic_spheres_μB": {"Fe": 3.53}}, "structure": {"cell": {"a": 9.559, "c": 10.088}, "sites": [["Fe", "3a", 0, 0, 0], ["Sn", "3b", 0, 0, 0.5], ["O", "18f", -0.0015, 0.1832, 0.1161], ["H", "18f", -0.004, 0.1792, 0.2124], ["H", "18f", 0.0368, 0.4306, 0.758], ["F", "18f", -0.0046, 0.8297, 0.6136]], "relaxed_in": "r²SCAN+U+rVV10 (U = 2.5 eV on Fe)", "starting_structure": "a measured one from the Crystallography Open Database"}, "ground_state": {"method": "r²SCAN+U+rVV10", "program": "dft", "energy_above_hull_meV_per_atom": 1, "band_gap_eV": 1.9, "band_gap_with_spin_orbit_eV": 1.91, "magnetic_order": "ferromagnetic", "kind_of_order_is_decided_in_this_method": false}, "notes_on_the_results": {"notes": ["The valence top is in the minority spin, and the conduction bottom in the other.", "Spin–orbit coupling doesn't change the gap in r²SCAN+U+rVV10 on this structure, and so is taken not to change HSE06's.", "The remaining notes are on the crystal's structure and ground state.", "Its volume ends 6% smaller than in the measured structure from which it began. The calculation leaves out thermal and zero-point expansion.", "The magnetic order is undecided, since the lowest states are too close to rank with confidence."]}, "run_times": {"this_property": ["HSE06 single point with band energies (26 atoms, 32 k-points, bands at 1 k-point, spin-polarised): 25 s on 16 vCPUs (AMD EPYC)."]}}